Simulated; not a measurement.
{"formula": "Ni3Ga4", "space_group": "Ia-3d", "property": "orbital make-up of the electronic states", "method": {"name": "r²SCAN, with Löwdin's projections of the states", "program": "our DFT code", "known_error": "In our tests on 61 crystals, our DFT code and VASP agreed within 0.05 eV on a centre and 1 point on a share nine times in ten, but another choice of orbitals often changes a share by 10 to 60% of itself, and typically moves a centre by 0.1 eV, or by 0.3 for an early metal's d and 0.7 for a metal's p."}, "notes": ["Our DFT code projects the states on free atoms' orbitals, made orthogonal by Löwdin's method, and our own script averages over energy, so counts and shares are approximate.", "A shell's centre is the mean energy of the middle 80% of its filled states, over all its element's atoms, and its marks are the means around their 10% and 90% points. Its count includes its share of the bonds, so a formally empty shell has one too.", "Energies are from the Fermi level, and states are counted down to −12 eV, or −17 for Ga 4s and Ga 4p. A shell may have gaps between its marks, so its centre is a mean and needn't be a level. Weight in a distant band can pull a mark far out, and the centre too.", "Densities of states are of both spins, and are converged to about 5%, except beside narrow peaks and in dips. Those at the Fermi level are averaged over about 0.1 eV, so beside a steep edge they take in its tail.", "The rest of the states lies in shells that aren't named, such as most elements' outer s, or in no orbital, as between the atoms. Most metals' empty p shells aren't projected on, so their neighbours' counts and shares take in part of that weight."], "structure": {"cell": {"a": 11.339}, "sites": [["Ni", "48g", 0.125, 0.3675, 0.8825], ["Ga", "16a", 0, 0, 0], ["Ga", "48f", 0.0119, 0, 0.25]], "relaxed_in": "r²SCAN", "starting_structure": "a measured one from the Crystallography Open Database"}, "values": {"filled_shells": {"Ni 3d": {"electrons_per_atom": 8.9, "centre_eV": -2.36, "lower_mark_eV": -4.1, "upper_mark_eV": -1.2}, "Ga 4s": {"electrons_per_atom": 1.1, "centre_eV": -7.57, "lower_mark_eV": -10.8, "upper_mark_eV": -3.8}, "Ga 4p": {"electrons_per_atom": 2.3, "centre_eV": -4.53, "lower_mark_eV": -9.2, "upper_mark_eV": -1.2}}, "states_at_the_fermi_level_per_eV_per_atom": 0.39, "mean_states_per_eV_per_atom_in_ranges_from_the_fermi_level": {"−1.5 to 0 eV": 0.53, "−0.3 to 0 eV": 0.39, "0 to 0.3 eV": 0.26, "0 to 1.5 eV": 0.28}, "shares_at_the_fermi_level_percent": {"Ni 3d": 55, "Ga 4p": 35, "Ga 4s": 6, "the rest": 4}, "states_at_the_fermi_level_per_eV_per_atom_of_its_element": {"Ni 3d": 0.51, "Ga 4s": 0.041, "Ga 4p": 0.24}}, "ground_state": {"method": "r²SCAN", "program": "our DFT code", "energy_above_hull_meV_per_atom": 13, "magnetic_order": "none"}, "notes_on_the_results": {"notes": ["Within 1.5 eV of the Fermi level the density of states, per eV and atom and averaged over about 0.1 eV, is highest (0.89) at −1.20 eV. Within 1.5 eV of the Fermi level it is lowest (0.22) at the upper end of that range."]}, "run_times": {"this_property": ["Our DFT code, r²SCAN single point with density of states (56 atoms, 5×5×5 k-mesh, 8×8×8 k-mesh for the density of states): 5.7 min on 16 vCPUs (Intel Xeon)."]}}